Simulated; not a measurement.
{"formula": "HfTiMoAl", "space_group": "F-43m", "property": "Bader charges", "method": {"name": "r²SCAN, with Bader's analysis of the density", "program": "our DFT code", "known_error": "In our tests on over 100 crystals, our DFT code's and VASP's mean charges of an element differed by 0.01 e in the median, and by about 0.3 e at most, in perchlorates, where our DFT code's match a calculation with all the electrons."}, "notes": ["A Bader charge is not an oxidation state: in a salt it's usually smaller, and in an alloy it also counts how the atoms share the space.", "Our own script averages the atoms' charges, and gives any maximum of the density on a bond between two like atoms of a non-metal or metalloid to those atoms.", "Electrons between the atoms, as in an electride, count as an atom's unless the density has a maximum there.", "The values leave out spin–orbit coupling."], "values": {"mean_charges_e": {"Hf": 0.98, "Ti": 1.16, "Mo": -1.51, "Al": -0.62}, "mean_basin_volumes_Å3": {"Hf": 15.7, "Ti": 11.3, "Mo": 24.0, "Al": 18.0}}, "structure": {"cell": {"a": 6.509}, "sites": [["Hf", "4a", 0, 0, 0], ["Ti", "4b", 0.5, 0.5, 0.5], ["Mo", "4c", 0.25, 0.25, 0.25], ["Al", "4d", 0.75, 0.75, 0.75]], "relaxed_in": "r²SCAN", "starting_structure": "a calculated one from the Alexandria database"}, "ground_state": {"method": "r²SCAN", "program": "our DFT code", "energy_above_hull_meV_per_atom": 59, "magnetic_order": "none"}, "run_times": {"this_property": ["Our DFT code, r²SCAN single point with Bader charges (4 atoms, 15×15×15 k-mesh): 23 s on 4 vCPUs (Intel Xeon)."]}}